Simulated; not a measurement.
{"formula": "Bi4V2O11", "space_group": "P-1", "property": "point defect", "of": {"defect": "Cl on O's site", "site": ["O", "2i", 0.0168, 0.7629, 0.4939]}, "method": {"name": "HSE06 supercell at one k-point, with the atoms held where r²SCAN left them after a search in PBEsol, and corrected for its size", "program": "VASP 6.6.1, with our DFT code for the band gap and the permittivities, and pydefect 0.10.1 for the correction"}, "notes": ["Only the nearest neighbours are listed, so longer bonds may be left out.", "In such a compound of Bi and V, HSE06's gap may be too wide as well as too narrow, and the levels' depths err with it."], "caution": "Some of these results are doubtful; see the notes after them.", "structure": {"cell": {"a": 5.675, "b": 5.665, "c": 8.167, "alpha": 72.41, "beta": 86.84, "gamma": 85.68}, "sites": [["Bi", "2i", 0.2508, 0.4685, 0.6642], ["Bi", "2i", 0.2617, 0.085, 0.346], ["V", "2i", 0.2283, 0.7528, 0.0264], ["O", "1a", 0, 0, 0], ["O", "2i", 0.0168, 0.7629, 0.4939], ["O", "2i", 0.1142, 0.4876, 0.1516], ["O", "2i", 0.3386, 0.7291, 0.8324], ["O", "2i", 0.4376, 0.8053, 0.1438], ["O", "2i", 0.4877, 0.2574, 0.4879]], "relaxed_in": "r²SCAN", "starting_structure": "a calculated one from the Alexandria database"}, "values": {"host_band_gap_eV": 3.3, "stable_charges": [1, 0], "further_charges_may_be_stable": true, "transition_levels": [{"charges": "+1/0", "above_valence_band_eV": 2.47, "below_conduction_band_eV": 0.83}]}, "ground_state": {"method": "r²SCAN", "program": "our DFT code", "energy_above_hull_meV_per_atom": 11, "magnetic_order": "none"}, "notes_on_the_results": {"notes": ["Charges from +1 to −1 were calculated, in a supercell of 68 atoms whose images lie 10.1 Å apart. There, at one mean-value k-point, away from Γ, VASP relaxed twelve defect structures with PBEsol, and then, with r²SCAN, the best at each charge that the defect held. A relaxation stops, often at its first step in the second functional, once it is predicted to gain under 4 meV more in the first or 8 meV in the second, and that gain is counted. One that runs out of steps may have up to 50 meV left. The size correction (after Kumagai and Oba) uses a static permittivity of 26 to 53 by axis. Of three sites it is on the one that is lowest at a charge of +1, by 0.34 and 0.41 eV in PBEsol. Its other charges were started only there, and on another site its levels may differ. Of the six sites that O has, only three were calculated.", "VASP then ran HSE06 on two of the defect's structures and on the perfect cell, with the atoms held. Those are the states that were stable in r²SCAN or might become so, and the hybrid hasn't tested any other charge. The valence-band top is the perfect cell's highest level, moved by r²SCAN's step from its k-point to the true top, and the gap of 3.3 eV is HSE06's by our DFT code. These values leave out spin–orbit coupling, which narrows the ground state's gap by 0.08 eV.", "As the Fermi level rises through the gap, the defect's charge goes from +1 to 0. (+1/0) lies 2.47 eV above the valence-band top and 0.83 eV below the conduction-band bottom. No negative state was found to be stable in the gap (but no starting structure put a second electron into the first one's distortion).", "Counting from the valence-band top, the study from r²SCAN's energies, in the same gap, has (+1/0) at 2.76 eV. That study's energy at a charge of 0 isn't plain r²SCAN's, whose self-interaction tends to spread a carrier. The trapped electron's energy is taken from its orbital, as calculated in the same structure without that carrier.", "At a charge of +1, it has 4 Bi at 2.71 to 2.84 Å and 7 O at 2.92 to 3.29 Å, where O had 4 Bi at 2.22 to 2.69 Å and 5 O at 2.71 to 2.97 Å, and lies 0.5 Å off the site. At a charge of 0, with one unpaired electron and 83% of the atoms' spin on one V, it has 4 Bi at 2.71 to 2.92 Å and 6 O at 2.92 to 3.26 Å, where O had 4 Bi at 2.22 to 2.69 Å and 5 O at 2.71 to 2.97 Å, and lies 0.4 Å off the site.", "At a charge of 0, HSE06 leaves a force of 1.2 eV/Å, net of any in the perfect cell, on an atom, so that state might gain up to some tenths of an eV by relaxing. With self-interaction taken out, the study in r²SCAN traps an electron 0.54 eV from the conduction-band bottom, at a charge of 0. Methods can differ by half an eV or more on such a carrier, even on one structure.", "At a charge of −1 the extra electrons spread widely from each of the search's usual starting structures that settled in PBEsol, whose conduction band lies too low. So four distorted starting structures were relaxed again at a k-point where that band lies 0.24 eV higher. None gave a settled structure with those electrons localised in the gap. A DX centre isn't ruled out.", "The remaining notes are on the crystal's structure and ground state.", "Such an estimate is often off by about 10 meV per atom. The estimate rests on a structure that a learned potential relaxed, and DFT didn't.", "Another structure of this formula, one from the Materials Project in space group P2_1/c, lies 5 meV per atom below the crystal.", "Without spin–orbit coupling, a wide gap in r²SCAN of an oxide of Bi is typically within about 10% of the measured edge of absorption."], "on_the_method": {"known_error": "Twenty donors' levels were 0.13 eV from measured ones on average, but the eight deeper than 0.1 eV were 0.3 off and the worst 1.2."}}, "run_times": {"this_property": ["Our DFT code, r²SCAN single point (17 atoms, 48 k-points): 12 s on 4 vCPUs (AMD EPYC).", "Our DFT code, HSE06 single point with band energies (17 atoms, 48 k-points, bands at 2 k-points): 2.3 min on 16 vCPUs (AMD EPYC).", "Our DFT code, r²SCAN single point with band energies (17 atoms, 80 k-points, bands at 4 k-points): 10 s on 16 vCPUs (AMD EPYC).", "Our DFT code, r²SCAN DFPT Γ-point phonons, permittivity and Born charges with their ground state (17 atoms, 72 k-points, further k-points of its own for the field's response): 67 s on 16 vCPUs (AMD EPYC).", "Our DFT code, r²SCAN DFPT Γ-point phonons with their ground state (17 atoms, 280 k-points): 4.5 min on 16 vCPUs (AMD EPYC).", "pydefect, finite-size charge corrections, 20 runs: 2 to 4 s each on 4 vCPUs (AMD EPYC), summing to 54 s.", "Its runs, timed or not, include those on the perfect crystal, and the semilocal search for the defect's structures."]}}